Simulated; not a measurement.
{"formula": "SrMg2S3", "space_group": "P-3m1", "property": "band gap", "method": {"name": "HSE06, without phonons or spin–orbit coupling, but for the values that name the coupling", "program": "dft", "known_error": "In our tests on 150 semiconductors to which it gave 1 to 4 eV, HSE06 missed the measured gap by 0.3 eV on average, and was up to about 1 eV too narrow in ionic ones."}, "structure": {"cell": {"a": 3.875, "c": 9.542}, "sites": [["Sr", "1a", 0, 0, 0], ["Mg", "2d", "1/3", "2/3", 0.3461], ["S", "1b", 0, 0, 0.5], ["S", "2d", "1/3", "2/3", 0.8029]], "relaxed_in": "r²SCAN", "starting_structure": "a calculated one from the Open Quantum Materials Database"}, "values": {"band_gap_eV": 3.53, "gap_type": "indirect", "valence_top_at": "Γ", "conduction_bottom_at": "M", "least_direct_gap_eV": 3.98, "least_direct_gap_at": "Γ", "band_gap_with_spin_orbit_eV": 3.53}, "ground_state": {"method": "r²SCAN", "program": "dft", "energy_above_hull_meV_per_atom": 76, "band_gap_eV": 3.0, "magnetic_order": "none"}, "notes_on_the_results": {"notes": ["Spin–orbit coupling doesn't change the gap in r²SCAN on this structure, and so is taken not to change HSE06's."]}, "run_times": {"this_property": ["HSE06 single point with band energies (6 atoms, 50 k-points, bands at 3 k-points): 7 s on 16 vCPUs (AMD EPYC).", "r²SCAN+SOC single point with band energies (6 atoms, 72 k-points, with a search for the band edges over many further k-points): 11 s on 16 vCPUs (AMD EPYC).", "Together these used 4.8 vCPU-minutes.", "Of these, the runs added for a study of the band edges with spin–orbit coupling (methods run: r²SCAN+SOC) used 2.9 vCPU-minutes.", "A calculation may also rest on runs that weren't added for it."]}}